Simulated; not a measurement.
{"series": "on bare W(110): first a precursor of Si dissociates at its bond to Cl; and in this step the two parts join again and leave", "what_changes": "the rest of the precursor", "about": "These values are gathered from the members' own records, and the series may have further members that aren't given here. A pair of members is compared in the methods that have both. The methods disagree on it if two put it in opposite orders, each by more than any stated margin, and it's otherwise too close to tell if one is within that margin. Signs are counted likewise. A percentage is null where the mean size is within the margin. Agreement between methods doesn't show that they're right.", "quantities": [{"quantity": "the reaction energy, in eV", "methods_and_checks": ["Plane-wave PAW DFT on slabs in the DFT code, with no zero-point terms. A learned potential proposed the structures, r²SCAN+rVV10 converged them, and any other method is a single point on those. This sort of step hasn't been checked against measurements. Where 17 of our saddles' energies from the gas were set against experiments, mostly for small molecules on silicon and metals, r²SCAN+rVV10 was off by 0.38 eV on average (70% of their mean size), and too low in 16. On the same structures the error was 0.30 eV (55%) in rev-vdW-DF2, 0.28 eV (51%) in RPBE. RPBE has no dispersion term, so can put a state that dispersion binds, as it does a large adsorbed molecule, far too high. The methods' agreement is therefore also counted without it."], "members": [{"member": "SiH₃Cl", "r²SCAN+rVV10": 4.06, "rev-vdW-DF2": 3.55, "RPBE": 2.58}, {"member": "SiMe₃Cl", "note": "Its own record lists a doubt.", "r²SCAN+rVV10": 2.62, "rev-vdW-DF2": 2.19, "RPBE": 0.65}], "agreement": {"margin": 0.03, "all methods but RPBE": {"on_each_member's_sign": {"agree": 2, "disagree": 0}, "on_each_pair's_order": {"agree": 1, "disagree": 0}}, "all methods": {"on_each_member's_sign": {"agree": 2, "disagree": 0}, "on_each_pair's_order": {"agree": 1, "disagree": 0}}, "rev-vdW-DF2 against r²SCAN+rVV10": {"on_each_member's_sign": {"agree": 2, "disagree": 0}, "on_each_pair's_order": {"agree": 1, "disagree": 0}, "mean_difference": -0.47, "mean_absolute_difference_as_percent_of_the_mean_size": 14.1, "mean_absolute_difference_in_changes_between_members_as_percent_of_their_mean_size": 5.6}, "RPBE against r²SCAN+rVV10": {"on_each_member's_sign": {"agree": 2, "disagree": 0}, "on_each_pair's_order": {"agree": 1, "disagree": 0}, "mean_difference": -1.72, "mean_absolute_difference_as_percent_of_the_mean_size": 51.6, "mean_absolute_difference_in_changes_between_members_as_percent_of_their_mean_size": 34.0}}}]}